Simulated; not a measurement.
{"formula": "V2CrNi9", "space_group": "P4/mmm", "property": "optical response and colour of a metal", "method": {"name": "r²SCAN", "program": "dft", "known_error": "In our tests on 21 metals, its reflectance near 633 nm missed the measured one by 4 percentage points in the median, but by 19 to 28 in copper, TiN and AuAl₂, and in an earlier test by 38 in VN."}, "notes": ["The spectrum is that of independent particles, without local fields or spin–orbit coupling. The free electrons' damping isn't calculated, but taken as 0.1 eV. The transitions between bands are smeared by 0.1 eV, and their lifetimes, which would smooth peaks and dips, are left out.", "A reflectance is a flat surface's at normal incidence, and the colour is that of its mirror reflection in daylight. They and ε are means over polarisations. The film is free-standing and has that mean ε, and the sunlight is AM1.5G. The sphere is far smaller than the wavelength, and a value for a range is a mean over photon energy.", "These are the figures of the magnetic order that is given, and can change much with that order. The plasma energy and colour can be far off if the moments are false.", "The lowest plasmon is taken as the first energy at which ε₁ rises through zero with an ε₂ under 2, or under 5 if that zero is sharp. The strongest peak of energy loss can lie far higher. Over 8 eV ε₁ often grazes zero, so the plasmon can be many eV wide, and another zero could have counted. Its energy hasn't been tested against measurement.", "The remaining notes are on the crystal's structure and ground state.", "r²SCAN puts the magnetic metals Cr, Fe and Co too low in energy beside many of their compounds, so one that has been made can seem unstable, most of all where that element is among its competing phases.", "r²SCAN can give a metal moments that are too large, or that the real one lacks, and can choose the wrong order."], "structure": {"cell": {"a": 3.535, "c": 10.553}, "sites": [["V", "2g", 0, 0, 0.3296], ["Cr", "1a", 0, 0, 0], ["Ni", "1c", 0.5, 0.5, 0], ["Ni", "2e", 0, 0.5, 0.5], ["Ni", "2h", 0.5, 0.5, 0.3369], ["Ni", "4i", 0, 0.5, 0.1729]], "relaxed_in": "r²SCAN", "starting_structure": "a calculated one from the Alexandria database"}, "values": {"unscreened_plasma_energy_of_free_electrons_eV": 2.68, "least_unscreened_plasma_energy_over_polarisations_eV": 2.07, "polarisation_of_plasmon_and_onset": "across c", "lowest_plasmon_eV": 10.94, "interband_onset_eV": null, "reflectance_percent": {"450 nm": 69, "550 nm": 68, "633 nm": 66, "650 nm": 66}, "permittivity_at_633_nm": {"ε1": -2.3, "ε2": 43}, "interband_ε2": {"0.5 eV": 94, "0.75 eV": 67, "1 eV": 56, "1.25 eV": 46, "1.5 eV": 49, "2 eV": 43, "3 eV": 20, "5 eV": 6.3}, "plasmonic_quality_−ε1/ε2_at_633_nm": 0.05, "colour_CIELAB": {"L*": 86, "a*": 0, "b*": -1, "C*": 1}, "sunlight_absorbed_by_an_opaque_piece_percent": 33, "daylight_through_a_10_nm_film_percent": 10, "width_of_hyperbolic_range_eV": 0.0, "absorption_of_a_small_sphere_in_water_um2_per_um3": {"400 to 700 nm": 8.2, "700 to 1350 nm": 2.7}, "mean_interband_ε2_from_800_to_2500_nm": 59}, "ground_state": {"method": "r²SCAN", "program": "dft", "energy_above_hull_meV_per_atom": 28, "magnetic_order": "ferromagnetic"}, "notes_on_the_results": {"notes": ["The free electrons' plasma energy is 2.68 eV (2.9 across c and 2.1 along c). The plasmon is given for light polarised across c, where the crystal conducts best. That polarisation's ε₁ first rises through zero at 0.42 eV, but with an ε₂ of 94 that is too damped to count as a plasmon. The lowest zero that is sharp, or has little loss, is the plasmon at 10.94 eV.", "For light polarised across c, the ε₂ of the transitions between bands is already over 1 at 0.3 eV, the lowest energy that is looked at, so no onset is given. A clear window, in which it stays under 1 just above the plasmon, is looked for only where the plasmon lies under 5 eV.", "The absorption of a small sphere of it in water has no strong, clear peak between 0.5 and 5 eV, but rises to 84 μm² per μm³ by 5 eV. The sphere's plasmon needs ε₁ near −3.5 and a small ε₂.", "From 0.3 eV, the lowest energy that is looked at, to 0.42 eV, ε₁ is negative for one polarisation and positive for another, and that is the widest of several such stretches. But to count as hyperbolic it has to be larger in size than ε₂ in both, and no such range is 0.05 eV wide. Within that stretch it comes nearest at 0.30 eV, where ε is −16 + 140i across c and 84 + 102i along c."]}, "run_times": {"this_property": ["r²SCAN single point with independent-particle optics (12 atoms, 800 k-points, 400-point k-mesh for the optics, 209 bands, k·p interpolation between the k-points, spin-polarised): 1.7 min on 16 vCPUs (AMD EPYC)."]}}